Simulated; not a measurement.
{"formula": "Ba3NpHf2O9", "space_group": "P-3m1", "property": "magnetic ground state among collinear orders", "method": {"name": "r²SCAN", "program": "dft", "known_error": "On compounds of Ce, Yb and the actinides in our tests, it told rightly whether a magnet has a net moment or is an antiferromagnet in 29 of 41, and gave moments to 30 of 43 that have no magnetic order."}, "notes": ["The moments are spins alone, and a site's is that within a sphere whose radius is about 0.4 of its atom's shortest bond.", "The values with spin–orbit coupling rest on a further run, with no atom moved and the spins started along c. All the others leave it out. A small change in an actinide's spin doesn't show that the coupling matters little.", "A partly filled 5f shell has several states in r²SCAN, and a calculation can end in one that is up to 0.1 eV per atom above the lowest, with another gap and another ranking of the magnetic orders.", "The moments on neptunium are the spins alone, without the orbital moment, which opposes the spin and is usually as large or larger. The real moments on neptunium, and their order, may be quite different, or they may vanish.", "r²SCAN puts the filled 5f levels of neptunium too high and the empty ones too low, so the real gap may be much wider than r²SCAN's, as it was by 1.5 to 2 eV in our tests of three dioxides.", "With spin–orbit coupling a gap in r²SCAN is usually too narrow, so it needn't be nearer the real one than the gap without."], "caution": "Some of these results are doubtful; see the notes after them.", "structure": {"cell": {"a": 6.02, "c": 7.398}, "sites": [["Ba", "1a", 0, 0, 0], ["Ba", "2d", "1/3", "2/3", 0.328], ["Np", "1b", 0, 0, 0.5], ["Hf", "2d", "1/3", "2/3", 0.8401], ["O", "3e", 0.5, 0, 0], ["O", "6i", 0.1721, 0.8279, 0.6761]], "relaxed_in": "r²SCAN", "starting_structure": "a calculated one from the Alexandria database"}, "values": {"magnetic_order": "antiferromagnetic", "kind_of_order_is_decided_in_this_method": false, "net_moment_μB_per_formula_unit": 0.0, "site_moments_μB": {"Np": [2.56, -2.56]}, "with_spin_orbit": {"sizes_of_spin_moments_μB": {"Np": 2.42}}, "without_it_on_the_same_k_points": {"sizes_of_spin_moments_μB": {"Np": 2.56}}, "list_of_orders_from_another_structure_or_filling": [{"order": "the ground state's order (spins opposed in 2/3 of the Np–Np pairs at 6.01 Å and none at 7.41 Å)", "energy_meV_per_magnetic_atom": -547}, {"order": "spins opposed in 2/3 of the Np–Np pairs at 6.01 Å and all at 7.41 Å", "energy_meV_per_magnetic_atom": -546}, {"order": "parallel spins", "energy_meV_per_magnetic_atom": 0}, {"order": "spins opposed in none of the Np–Np pairs at 6.01 Å and all at 7.41 Å", "energy_meV_per_magnetic_atom": 2.3}]}, "ground_state": {"method": "r²SCAN", "program": "dft", "energy_above_hull_meV_per_atom": 19}, "notes_on_the_results": {"notes": ["By their coarse meshes of k-points, the list's energies can be several meV off.", "The magnetic order is undecided, since the states that were compared may fill their orbitals differently. The values are for the one that ends lowest. Spins are opposed in 2/3 of the Np–Np pairs at 6.02 Å and in none at 7.40 Å. The spins form alternating (100) layers, 5.2 Å apart. With its spins parallel, the net moment is 3.00 μB per formula unit, which counts the spin outside the spheres too.", "This is the lowest state found from 14 collinear starts. The list's distances and energies, per Np, are from rougher runs with fewer k-points, on the structure to which parallel spins first relaxed. With the full k-points, this state lies 50 meV per Np below parallel spins. The list leaves out further states, from −317 up. In the list, the states at 0 and +2.3 are metals.", "The starting structure's symmetry leaves electrons in a partly filled degenerate level, which this order's lower symmetry splits. Parallel spins weren't found with it split alike, so the difference between the two isn't a coupling of spins alone.", "Spin–orbit coupling, which the search of orders leaves out, splits an f shell's levels by itself, so the real crystal may gain nothing by distorting.", "The list is from before parallel spins gained 501 meV per Np, so its differences hold much of that gain, and aren't couplings of the spins.", "The ground state's band edges weren't searched for again with spin–orbit coupling, so its gap with that may be too wide."]}}